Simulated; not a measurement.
{"formula": "Cu3Al", "space_group": "Fm-3m", "property": "electron–phonon coupling and superconductivity", "method": {"name": "Harmonic phonons and their coupling to the electrons by linear response in r²SCAN, without spin–orbit coupling, and then the isotropic Eliashberg equations, with an assumed μ* of 0.13, the conventional value (arXiv:cond-mat/9604124), which we take at the phonons' root mean square energy", "program": "dft", "known_error": "In our tests on 39 superconductors it gave 0.3 to 5.5 times the measured transition temperature, and typically 1.3 times, on 20 its λ was typically 1.5 times the value inferred from experiment, and a few metals that hardly superconduct, or don't, got transitions of up to 12 K."}, "notes": ["The mesh of phonons stands for a supercell 20 Å wide. The electrons' smearing of 0.4 eV, with which the phonons were calculated, can hide a weak charge-density wave.", "A transition temperature of zero means that none was found down to 0.1 K.", "The remaining notes are on the crystal's structure and ground state.", "A real form can lie above another if it is made at high pressure or temperature. DFT can also misrank two forms, as r²SCAN puts rutile above anatase, and hcp Co above bcc."], "values": {"electron_phonon_coupling_lambda": 0.3, "lambda_by_the_element_that_moves": {"Cu": 0.24, "Al": 0.06}, "three_lowest_branches_share_of_lambda_percent": 58, "most_strongly_coupled_share_of_the_zone_that_gives_half_of_lambda_percent": 43, "superconducting_temperature_K": 0.0, "superconducting_temperature_at_other_mu_star_K": {"0.10": 0, "0.16": 0}, "superconducting_temperature_anisotropic_K": 0.0, "sommerfeld_coefficient_with_phonon_enhancement_mJ_per_K2_per_mol_of_formula_units": 3.1, "states_of_both_spins_at_fermi_level_per_eV_per_atom": 0.26, "plasma_energy_eV": 9.3, "root_mean_square_fermi_speed_1e6_m_per_s": 1.24, "coupling_weighted_logarithmic_mean_phonon_energy_meV": 12, "coupling_weighted_root_mean_square_phonon_energy_meV": 20, "lambda_times_mean_square_phonon_energy_meV2": 110, "phonon_energy_below_which_half_of_lambda_lies_meV": 12, "highest_phonon_energy_meV": 39}, "structure": {"cell": {"a": 5.782}, "sites": [["Cu", "4a", 0, 0, 0], ["Cu", "8c", 0.25, 0.25, 0.25], ["Al", "4b", 0.5, 0.5, 0.5]], "relaxed_in": "r²SCAN", "starting_structure": "a calculated one from the Materials Project"}, "ground_state": {"method": "r²SCAN", "program": "dft", "energy_above_hull_meV_per_atom": 17, "magnetic_order": "none"}, "notes_on_the_results": {"notes": ["With an eighth of the points on the mesh for the Fermi surface, λ comes out within 1%. The full mesh's density of states is within 3% of the converged one. There were 3 runs, in which the phonons' mesh, the k-points and the Fermi surface's mesh stood for supercells of the following widths. At 12, 37 and 98 Å, the softest phonons depended much on their interpolation, and λ was 0.30. At 16, 33 and 114 Å, some phonons came out imaginary between the calculated wavevectors, and λ was 0.28. The run at 20, 41 and 114 Å gave this result. Since another run had very soft or imaginary phonons, the crystal may be nearly unstable, and the result is rougher than usual.", "The remaining notes are on the crystal's structure and ground state.", "The crystal lies 17 meV per atom above another structure of this formula, one from the Materials Project in space group Pmmn."]}, "run_times": {"this_property": ["r²SCAN single point (4 atoms, 6×6×6 k-mesh): 4 s on 4 vCPUs (Intel Xeon Platinum 8375C).", "r²SCAN relaxation, 2 runs (4 atoms): 3 s (9×9×9 k-mesh, 4 steps) and 5 s (16×16×16 k-mesh, 5 steps) on 4 vCPUs (AMD EPYC 9R45).", "r²SCAN DFPT electron–phonon coupling with its ground state, Boltzmann resistivity and Eliashberg equations, 2 runs (4 atoms): 7.1 min (9×9×9 k-mesh, 3×3×3 q-mesh, 24×24×24 fine k- and q-mesh) and 19 min (8×8×8 k-mesh, 4×4×4 q-mesh, 28×28×28 fine k- and q-mesh) on 16 vCPUs (AMD EPYC).", "r²SCAN DFPT electron–phonon coupling with its ground state, Boltzmann resistivity and Eliashberg equations (4 atoms, 10×10×10 k-mesh, 5×5×5 q-mesh, 28×28×28 fine k- and q-mesh): 47 min on 60 vCPUs (Intel Xeon).", "Together these used 54 vCPU-hours."]}}